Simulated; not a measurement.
{"formula": "LaMgAuAl2", "space_group": "Imm2", "property": "electric field gradients and quadrupole couplings", "method": {"name": "r²SCAN", "program": "dft", "known_error": "These runs use's own PAW data, which differ from the ground state's."}, "notes": ["The gradients are for atoms at rest. Vzz is the tensor's principal value of largest size. A coupling is the size of eQVzz/h, for the isotope's tabulated quadrupole moment Q (Stone, IAEA, INDC(NDS)-0833, 2021). A site's number counts its element's sites in the structure's order.", "Spin–orbit coupling is left out, which can move the gradients at and beside Au. In our tests it moved some heavy elements' by next to nothing, and Bi's in Bi₂Se₃ by over half.", "At La, Mg, Al1 and Al2, a coarser mesh of k-points may change the gradient by up to a quarter, or by 0.04 × 10²¹ V/m² where it is small."], "caution": "Some of these results are doubtful; see the notes after them.", "structure": {"cell": {"a": 4.403, "b": 4.453, "c": 11.286}, "sites": [["La", "2a", 0, 0, 0], ["Mg", "2b", 0, 0.5, 0.2544], ["Au", "2a", 0, 0, 0.6252], ["Al", "2a", 0, 0, 0.4023], ["Al", "2b", 0, 0.5, 0.7538]], "relaxed_in": "r²SCAN", "starting_structure": "a calculated one from the Alexandria database"}, "values": {"sites": {"La": {"Vzz_1e21_V_per_m2": 9.21, "asymmetry": 0.15, "isotope": "139La", "quadrupole_coupling_size_MHz": 45.9, "highest_NQR_line_MHz": 9.81}, "Mg": {"Vzz_1e21_V_per_m2": 0.96, "asymmetry": 0.8, "isotope": "25Mg", "quadrupole_coupling_size_MHz": 4.62, "highest_NQR_line_MHz": 1.26}, "Au": {"Vzz_1e21_V_per_m2": 12.5, "asymmetry": 0.66, "Vzz_axis": "along a", "isotope": "197Au", "quadrupole_coupling_size_MHz": 165, "highest_NQR_line_MHz": 88.4}, "Al1": {"Vzz_1e21_V_per_m2": -0.29, "asymmetry": 0.58, "isotope": "27Al", "quadrupole_coupling_size_MHz": 1.02, "highest_NQR_line_MHz": 0.29}, "Al2": {"Vzz_1e21_V_per_m2": 0.96, "asymmetry": 0.35, "isotope": "27Al", "quadrupole_coupling_size_MHz": 3.4, "highest_NQR_line_MHz": 0.996}}}, "ground_state": {"method": "r²SCAN", "program": "dft", "energy_above_hull_meV_per_atom": 26, "magnetic_order": "none"}, "notes_on_the_results": {"notes": ["By Löwdin's projections in the DFT code, Au's d orbitals hold 9.62 electrons, and dxy + dx²−y² − (dxz + dyz)/2 − dz² is −0.05, with z along the axis of Vzz. These counts move charge from anions to cations, so they compare only between sites with like neighbours, and to about 0.03 electron. A positive imbalance makes Vzz more positive, but uneven p orbitals, which aren't counted, often outweigh it.", "The gradient at Au is less sure than the known error says. Those of linear gold(I) were 11 to 38% too small, and those of square-planar gold(III) up to 1.9 mm/s off, most of all where the measured one is near zero.", "Where the asymmetry is near 1, Vzz's sign and axis say little."]}, "run_times": {"this_property": ["r²SCAN single point with electric field gradients (5 atoms, 3,840 k-points): 1.8 min on 4 vCPUs (Intel Xeon).", "r²SCAN single point with electric field gradients on a coarser k-mesh as a check (5 atoms, 1,600 k-points): 88 s on 4 vCPUs (Intel Xeon).", "r²SCAN single point (5 atoms, 864 k-points): 37 s on 4 vCPUs (Intel Xeon).", "Together these used 15 vCPU-minutes."]}}